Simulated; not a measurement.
{"formula": "Pd2ZrAl", "space_group": "Fm-3m", "property": "relaxed structure and ground state", "method": {"name": "rev-vdW-DF2", "program": "VASP 6.6.1", "in_general": "The crystal is relaxed with density functional theory in VASP, a plane-wave PAW code, using rev-vdW-DF2, a nonlocal van der Waals functional, with spin. DFT starts from a learned potential's guess (PET-MAD or PET-OMat) where that lies near the starting structure, and from the starting structure too where the guess goes far. A few collinear magnetic orders are tried wherever a moment survives, and the relaxation keeps the starting symmetry unless such an order lowers it. All this is at 0 K, for perfectly ordered crystals, without zero-point energy, spin–orbit coupling or a Hubbard U. VASP gives the energies, forces and stresses, and our own optimiser moves the atoms and the cell, with the stress corrected for the finite cutoff."}, "structure": {"cell": {"a": 6.426}, "sites": [["Pd", "8c", 0.25, 0.25, 0.25], ["Zr", "4a", 0, 0, 0], ["Al", "4b", 0.5, 0.5, 0.5]], "relaxed_in": "rev-vdW-DF2", "starting_structure": "a calculated one from the Materials Project", "before_relaxation": {"space_group": "Fm-3m", "cell": {"a": 6.425}, "sites": [["Pd", "8c", 0.25, 0.25, 0.25], ["Zr", "4a", 0, 0, 0], ["Al", "4b", 0.5, 0.5, 0.5]]}}, "values": {"volume_Å3_per_atom": 16.59, "density_g_per_cm3": 8.29, "formation_energy_eV_per_atom": -0.821, "band_gap_eV": 0.0, "magnetic_order": "none"}, "notes_on_the_results": {"notes": ["Relaxed Pd₂ZrAl: space group Fm-3m, 4 atoms in the primitive cell, 16.59 Å³ per atom, 8.29 g/cm³", "Neighbours: Pd has 4 Zr at 2.78 Å, 4 Al at 2.78 Å and 6 Pd at 3.21 Å. Zr has 8 Pd at 2.78 Å and 6 Al at 3.21 Å. Al has 8 Pd at 2.78 Å and 6 Zr at 3.21 Å.", "Formation energy: −0.821 eV per atom, from fcc Pd (space group Fm-3m, ferromagnetic in rev-vdW-DF2, unlike the real metal), hcp Zr (space group P6_3/mmc) and fcc Al (space group Fm-3m).", "Magnetism: no moments. No lower state came from starting with parallel spins.", "Band gap (rev-vdW-DF2): none, so it is a metal. The density of states at the Fermi level, averaged over about 0.1 eV, is 0.70 per eV per atom."]}, "run_times": {"this_calculation": ["VASP, rev-vdW-DF2 single point, 3 runs (4 atoms, light settings): from 20 s (4×4×4 k-mesh, spin-polarised) to 36 s (7×7×7 k-mesh, spin-polarised) on 16 vCPUs, summing to 77 s.", "The learned potential PET-OMat, finite-difference Hessian to precondition DFT's relaxation, 2 runs (4 atoms): 9 to 11 s each on 4 vCPUs (Intel Xeon).", "VASP, rev-vdW-DF2 relaxation, 2 runs (4 atoms, 3 steps): 52 s (7×7×7 k-mesh) and 81 s (12×12×12 k-mesh) on 16 vCPUs.", "VASP, rev-vdW-DF2 single point with band energies (4 atoms, 9×9×9 k-mesh, bands at 72 k-points): 31 s on 16 vCPUs (AMD EPYC).", "Together these used 66 vCPU-minutes."]}}